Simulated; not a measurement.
{"formula": "Ag4TiS4", "space_group": "I-42m", "property": "infrared spectrum", "method": {"name": "r²SCAN, from the harmonic vibrations at Γ and the Born charges", "program": "dft", "known_error": "In our tests of r²SCAN on 200 measured infrared and Raman lines of 41 crystals, half of the frequencies were within 1.6% and nine in ten within 7%, soft ones worst, but no intensity was compared with a measurement."}, "notes": ["By symmetry, the optical modes are 3A1 + B1, seen in Raman spectra alone; 4B2 + 7E, seen in both Raman and infrared spectra; and 2A2, seen in neither.", "Only a few kinds of bond are examined in naming a mode's motion, so it may also stretch others.", "The lines are at their harmonic, transverse frequencies, and a negative one is imaginary. Stability away from Γ wasn't calculated. Intensities are areas, averaged over directions and for a mole of the formula as it's written. A relative one has the largest as 100, and is null where symmetry forbids the line. Brackets give the direction of the field that is absorbed. Only the main shares of the kinetic energy are given.", "The remaining notes are on the crystal's structure and ground state.", "r²SCAN puts Cu's and Ag's filled d levels too high, so such a compound's gap is typically 0.6 to 1.1 eV too narrow, and can close."], "caution": "Some of these results are doubtful; see the notes after them.", "values": {"infrared_active_lines": 11, "strongest_line_cm-1": null, "as_calculated_for_the_unstable_structure": {"strongest_line_cm-1": 394, "its_intensity_km_per_mol": 1061, "total_intensity_km_per_mol": 1751, "highest_polar_longitudinal_frequency_cm-1": 417, "lines": [{"frequency_cm-1": -21, "symmetry": "E (⊥ c)", "relative_intensity": 0, "raman_active": true, "kinetic_energy": "Ag 90%"}, {"frequency_cm-1": 33, "symmetry": "A2", "relative_intensity": null, "raman_active": false, "kinetic_energy": "Ag 91%"}, {"frequency_cm-1": 41, "symmetry": "A1", "relative_intensity": null, "raman_active": true, "kinetic_energy": "Ag 96%"}, {"frequency_cm-1": 75, "symmetry": "B2 (∥ c)", "relative_intensity": 1, "raman_active": true, "kinetic_energy": "Ag 99%"}, {"frequency_cm-1": 79, "symmetry": "E (⊥ c)", "relative_intensity": 0, "raman_active": true, "kinetic_energy": "Ag 91%"}, {"frequency_cm-1": 91, "symmetry": "E (⊥ c)", "relative_intensity": 0, "raman_active": true, "kinetic_energy": "Ag 93%"}, {"frequency_cm-1": 115, "symmetry": "B2 (∥ c)", "relative_intensity": 6, "raman_active": true, "kinetic_energy": "S 38%, Ti 35%, Ag 27%"}, {"frequency_cm-1": 166, "symmetry": "E (⊥ c)", "relative_intensity": 7, "raman_active": true, "kinetic_energy": "S 37%, Ag 35%, Ti 28%"}, {"frequency_cm-1": 202, "symmetry": "E (⊥ c)", "relative_intensity": 0, "raman_active": true, "kinetic_energy": "S 87%"}, {"frequency_cm-1": 214, "symmetry": "A2", "relative_intensity": null, "raman_active": false, "kinetic_energy": "S 91%"}, {"frequency_cm-1": 245, "symmetry": "A1", "relative_intensity": null, "raman_active": true, "kinetic_energy": "S 96%"}, {"frequency_cm-1": 246, "symmetry": "B2 (∥ c)", "relative_intensity": 4, "raman_active": true, "kinetic_energy": "S 84%"}, {"frequency_cm-1": 252, "symmetry": "B1", "relative_intensity": null, "raman_active": true, "kinetic_energy": "S 100%"}, {"frequency_cm-1": 252, "symmetry": "E (⊥ c)", "relative_intensity": 4, "raman_active": true, "kinetic_energy": "S 80%"}, {"frequency_cm-1": 376, "symmetry": "A1", "relative_intensity": null, "raman_active": true, "kinetic_energy": "S 100%", "motion": "stretches Ti–S"}, {"frequency_cm-1": 389, "symmetry": "B2 (∥ c)", "relative_intensity": 42, "raman_active": true, "kinetic_energy": "S 56%, Ti 44%", "motion": "stretches Ti–S"}, {"frequency_cm-1": 394, "symmetry": "E (⊥ c)", "relative_intensity": 100, "raman_active": true, "kinetic_energy": "S 55%, Ti 44%", "motion": "stretches Ti–S"}]}}, "structure": {"cell": {"a": 6.045, "c": 10.713}, "sites": [["Ag", "4c", 0, 0.5, 0], ["Ag", "4e", 0, 0, 0.2984], ["Ti", "2a", 0, 0, 0], ["S", "8i", 0.2179, 0.2179, 0.1268]], "relaxed_in": "r²SCAN", "starting_structure": "a calculated one, made by putting other elements into a structure from the Materials Project or the Crystallography Open Database and relaxing it with the learned potential PET-OMat"}, "ground_state": {"method": "r²SCAN", "program": "dft", "energy_above_hull_meV_per_atom": 7, "magnetic_order": "none"}, "notes_on_the_results": {"notes": ["No line or strength counts as a value, since the structure is unstable.", "The Born charges, as means over directions and each element's atoms, are 0.82 for Ag, 2.82 for Ti and −1.53 for S. A line's dipole needn't follow from the mean Born charges, since their principal values run from 0.44 to 1.14 for Ag and from −2.87 to −0.83 for S.", "An imaginary frequency means that in r²SCAN the crystal would distort along that vibration. Moving the atoms along the vibration at 21i cm⁻¹ would lower the space group to Cm or C2, or further, depending on how its components are combined."]}, "run_times": {"this_property": ["r²SCAN DFPT Γ-point phonons, permittivity and Born charges with their ground state (9 atoms, 75 k-points, further k-points of its own for the field's response): 36 s on 16 vCPUs (Intel Xeon).", "r²SCAN DFPT Γ-point phonons with their ground state (9 atoms, 288 k-points): 70 s on 16 vCPUs (Intel Xeon).", "Together these used 28 vCPU-minutes."]}}